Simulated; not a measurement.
{"formula": "Ta2Pd9Au", "space_group": "P4/mmm", "property": "relaxed structure and formation energy", "method": {"name": "r²SCAN", "program": "dft", "known_error": "On alloys and other crystals with few anions or none in our tests, it missed measured formation enthalpies by 0.05 eV per atom and volumes by 1.5% on average. Its competing phases and elements may have used any of our builds. Put on one zero, their energies agreed within 0.13 meV per atom in nine of ten, but about one magnetic run in fifty ended in another state."}, "notes": ["A learned potential took the relaxation's first steps, and DFT finished it. No distortion of lower symmetry was looked for, except any that an order of spins or orbitals brings, so the crystal may be unstable against one.", "The values with spin–orbit coupling rest on a further run, with no atom moved. All the others leave it out.", "The hull is built from a list of measured and predicted phases of these elements, in the same method. Most of those were relaxed by a learned potential and then loosely by DFT, which in a few left the potential's cell as it was.", "In our tests the cohesive energies of 22 transition metals missed by 0.4 eV per atom on average, and a compound carries its elements' errors in proportion.", "The states at the Fermi level are averaged over about 0.1 eV.", "A label such as Pd1 counts that element's sites, in the structure's order.", "The formation energy is relative to bcc Ta, fcc Pd (ferromagnetic in r²SCAN, unlike the real metal; the moments lower that metal by about 10 meV per Pd atom) and fcc Au.", "Our list of phases has no other structure of this formula, so none was compared."], "structure": {"cell": {"a": 3.942, "c": 11.857}, "sites": [["Ta", "2g", 0, 0, 0.3262], ["Pd", "1c", 0.5, 0.5, 0], ["Pd", "2e", 0, 0.5, 0.5], ["Pd", "2h", 0.5, 0.5, 0.3388], ["Pd", "4i", 0, 0.5, 0.1763], ["Au", "1a", 0, 0, 0]], "relaxed_in": "r²SCAN", "before_relaxation": {"source": "a calculated one from the Alexandria database", "space_group": "P4/mmm", "cell": {"a": 3.981, "c": 11.959}, "sites": [["Ta", "2g", 0, 0, 0.3263], ["Pd", "1c", 0.5, 0.5, 0], ["Pd", "2e", 0, 0.5, 0.5], ["Pd", "2h", 0.5, 0.5, 0.3388], ["Pd", "4i", 0, 0.5, 0.1765], ["Au", "1a", 0, 0, 0]]}}, "values": {"formation_energy_eV_per_atom": -0.402, "energy_above_hull_meV_per_atom": 1, "cohesive_energy_eV_per_atom": 5.09, "band_gap_eV": 0.0, "states_at_fermi_level_per_eV_per_atom": 0.2, "unenhanced_sommerfeld_coefficient_mJ_per_K2_per_mol_of_atoms": 0.46, "density_g_per_cm3": 13.67, "volume_Å3_per_atom": 15.36, "magnetic_order": "none", "formation_energy_with_spin_orbit_eV_per_atom": -0.402, "band_gap_with_spin_orbit_eV": 0.0, "states_at_fermi_level_with_spin_orbit_per_eV_per_atom": 0.2, "dimensions_of_bonding": 3, "is_polar": false, "nearest_neighbours_Å": {"Ta–Pd": 2.65, "Pd–Pd": 2.75, "Pd–Au": 2.79}, "neighbours": {"Ta": "12 Pd (4 at 2.65, 4 at 2.79 and 4 at 2.85 Å) [cuboctahedron]", "Pd1": "4 Au at 2.79 Å and 8 Pd at 2.87 Å [cuboctahedron]", "Pd2": "8 Pd (4 at 2.75 and 4 at 2.79 Å) and 4 Ta at 2.85 Å [cuboctahedron]", "Pd3": "8 Pd (4 at 2.75 and 4 at 2.76 Å) and 4 Ta at 2.79 Å [cuboctahedron]", "Pd4": "2 Ta at 2.65 Å, 8 Pd (2 at 2.76, 4 at 2.79 and 2 at 2.87 Å) and 2 Au at 2.87 Å [cuboctahedron]", "Au": "12 Pd (4 at 2.79 and 8 at 2.87 Å) [cuboctahedron]"}, "shortest_distances_of_other_pairs_Å": {"Ta–Au": 3.87, "Ta–Ta": 3.94, "Au–Au": 3.94}, "lowest_mixture_of_other_formulas": [{"formula": "TaPd6Au", "space_group": "P4/mmm", "share_of_atoms": 0.667, "formation_energy_eV_per_atom": -0.363, "structure_is_from": "Alexandria"}, {"formula": "TaPd3", "space_group": "I4/mmm", "share_of_atoms": 0.333, "formation_energy_eV_per_atom": -0.481, "structure_is_from": "the Materials Project"}], "energy_above_that_mixture_meV_per_atom": 1}, "notes_on_the_results": {"notes": ["The relaxed crystal is itself among the listed phases, one from Alexandria.", "No lower state came from starting with parallel spins."]}, "run_times": {"relaxation_and_ground_state": ["The learned potential PET-MAD, first guess at the structure, which DFT may not use (12 atoms): 13 s on 4 vCPUs (AMD EPYC).", "r²SCAN single point, 5 runs (12 atoms): from 9 s (243 k-points, light settings) to 17 s (486 k-points) on 4 vCPUs (AMD EPYC), summing to 68 s.", "r²SCAN relaxation (12 atoms, 196 k-points, 5 steps): 9 s on 16 vCPUs (AMD EPYC).", "r²SCAN single point with band energies (12 atoms, 256 k-points, bands at 126 k-points): 10 s on 16 vCPUs (AMD EPYC).", "r²SCAN single point with density of states (12 atoms, 128 k-points, 1,024-point k-mesh for the density of states): 8 s on 16 vCPUs (AMD EPYC).", "r²SCAN+SOC single point with density of states (12 atoms, 128 k-points, 1,024-point k-mesh for the density of states): 34 s on 16 vCPUs (AMD EPYC).", "Together these used 22 vCPU-minutes."]}}